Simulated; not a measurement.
{"formula": "BaSnO3", "space_group": "Pm-3m", "property": "the thermal expansion, the Grüneisen parameter, and the volume and bulk modulus when warm", "method": {"name": "quasi-harmonic phonons, starting from the crystal as relaxed in r²SCAN", "program": "The DFT code; the learned potential PET-OMAD; the learned potential PET-MAD; the learned potential PET-OMat", "settings": {"functional": "PBEsol", "axes": false}, "run_in": "PBEsol", "by_quantity": ["bulk modulus: PBEsol, Reuss's bound at 300 K, on the crystal relaxed again in that", "Grüneisen parameter, linear thermal expansion: PBEsol, quasi-harmonic to first order, at 300 K, on the crystal relaxed again in that", "heat capacity: PBEsol, quasi-harmonic to first order, at constant pressure, with the electrons' part, if any, at 300 K, on the crystal relaxed again in that", "mean linear thermal expansion: PBEsol, quasi-harmonic to first order, on the crystal relaxed again in that"], "in_general": "Phonons at a few wavevectors are calculated with the crystal pulled and pushed, after relaxing it in the chosen functional. Grüneisen's relation gives the expansion, at the volume of 0 K. Further anharmonicity and magnetic disorder are left out. For 50 simple crystals at 300 K, PBEsol and r²SCAN were typically 5–10% off measurement, and one time in ten a quarter off (Adachi, 2009; Corruccini and Gniewek, 1961; others). The DFT code gives the forces and stresses. Our own scripts take the compliance and the phonons by finite differences, and sum over the modes. Learned potentials, on structures that they relaxed, usually guide the choice of wavevectors and swelling.", "caveats": ["Learned potentials only chose its wavevectors and screened its stability.", "Here the full approximation takes each frequency as a straight line in the strain. In our test on seven cubic crystals, a fifth to a third of its rise over the first-order value came from that simplification.", "This first-order formula was chosen here over the full quasi-harmonic one because it matched measured expansions better, and this crystal may have been among those compared."]}, "caution": "Some of these results are doubtful; see the notes after them.", "structure": {"cell": {"a": 4.131}, "sites": [["Ba", "1a", 0, 0, 0], ["Sn", "1b", 0.5, 0.5, 0.5], ["O", "3c", 0, 0.5, 0.5]], "relaxed_in": "r²SCAN", "starting_structure": "a measured one from the Crystallography Open Database"}, "values": {"mean_linear_thermal_expansion_at_300_K_by_PBEsol_in_10⁻⁶/K": 10.8, "mean_linear_thermal_expansion_from_300_to_1000_K_by_PBEsol_in_10⁻⁶/K": 12.1, "mean_Grüneisen_parameter_at_300_K_by_PBEsol": 1.91, "thermal_pressure_coefficient_at_300_K_by_PBEsol_in_MPa/K": 4.73, "Reuss_bulk_modulus_at_300_K_by_PBEsol_in_GPa": "142.6 (and 151.2 at 0 K without vibrations)", "heat_capacity_at_constant_pressure_at_300_K_by_PBEsol_in_J/(K·mol_of_atoms)": 21.4, "volume_at_300_K_with_vibrations_by_PBEsol_in_Å³_per_atom": "14.2 (and 14.01 without them)", "mean_linear_thermal_expansion_at_300_K_in_the_full_quasi-harmonic_approximation_by_PBEsol_in_10⁻⁶/K": 11.5, "share_of_the_positive_part_of_the_expansion_at_300_K_that_modes_with_a_negative_Grüneisen_parameter_cancel_by_PBEsol_in_%": 0}, "notes_on_the_results": {"notes": ["Thermal expansion, quasi-harmonic to first order, in the DFT code with PBEsol, after relaxing the crystal again in that method, to 14.01 Å³ per atom. The phonons are frozen waves at one special wavevector, in a supercell of 20 atoms, with the crystal pulled and pushed by up to 0.8%. The wavevectors were chosen by the learned potentials PET-MAD and PET-OMat, which give 8.9 and 11.5 × 10⁻⁶/K for the mean coefficient, on structures that the potentials relaxed and DFT didn't. In our tests such a set typically missed a denser one's mean coefficient by 1%, and one time in ten by 4%.", "At 300 K the mean linear coefficient is 10.8 × 10⁻⁶/K. The mean coefficient is 6.4 at 100 K, 9.3 at 200 K, 11.5 at 400 K, 11.9 at 500 K, 12.3 at 700 K, 12.6 at 1000 K and 12.7 at 1300 K, and averages 12.1 from 300 to 1000 K. The modes and the stiffness are kept as at 0 K, so a real crystal's coefficient usually rises further when hot.", "At 300 K the coefficient is the mean Grüneisen parameter, 1.91, times the heat capacity, 2.47 J/(K cm³), over three times the bulk modulus, 146.6 GPa by Reuss's bound, all at the volume that zero-point motion gives at 0 K. The first two multiply to the thermal pressure coefficient, by which the pressure rises at fixed volume: 4.73 MPa/K. The full quasi-harmonic approximation, which lets the crystal soften as it swells, gives 11.5 × 10⁻⁶/K, and in insulators tends to overshoot. Here the full approximation takes each frequency as a straight line in the strain. In our test on seven cubic crystals, a fifth to a third of its rise over the first-order value came from that simplification.", "The lowest third of the modes, at 111 cm⁻¹ on average and with 55% of their kinetic energy on Ba, have a Grüneisen parameter of 2.36, and add 5.1 × 10⁻⁶/K to the mean coefficient. For the middle third (215 cm⁻¹, 50% on O) those are 1.56 and 3.2, and for the highest (493 cm⁻¹, 95% on O) 1.73 and 2.5. In our test, a finer set of wavevectors typically moved such a parameter by under 0.1, but by up to 0.4, and a frequency by up to 6%. No mode at these wavevectors has a negative Grüneisen parameter.", "Zero-point motion changes the static crystal's volume by +0.74%, and warming to 300 K by a further +0.63%, which makes 14.20 Å³ per atom. That takes the bulk modulus from the static crystal's 151.2 GPa to 142.6. The heat capacity at 300 K is 21.0 J/(K·mol of atoms) at constant volume, and 21.4 at constant pressure.", "The calculated modes' frequencies follow, in cm⁻¹ at the volume of 0 K, with each one's Grüneisen parameter under an even pressure in brackets. At q = (1/4, 1/4, 1/4): 2 × 88 (2.49), 100 (2.40), 139 (1.63), 2 × 141 (2.79), 199 (1.57), 2 × 227 (1.16), 2 × 278 (1.03), 363 (1.00), 2 × 551 (2.71), 722 (1.82). Here q is in the reciprocal axes of the conventional cell.", "In DFT the crystal is stable at the wavevectors that were calculated, near the volume that zero-point motion gives it, and hasn't been tested elsewhere. It is stable throughout the zone in the learned potentials PET-OMAD, PET-MAD and PET-OMat, on structures that the potentials relaxed and DFT didn't. Left out are defects, melting and other changes of phase, and any anharmonicity beyond the modes' shift with strain."], "on_the_method": {"caveats": ["The wavevectors were chosen by the learned potentials PET-MAD and PET-OMat, which give 8.9 and 11.5 × 10⁻⁶/K for the mean coefficient, on structures that the potentials relaxed and DFT didn't. In our tests such a set typically missed a denser one's mean coefficient by 1%, and one time in ten by 4%.", "For the middle third (215 cm⁻¹, 50% on O) those are 1.56 and 3.2, and for the highest (493 cm⁻¹, 95% on O) 1.73 and 2.5. In our test, a finer set of wavevectors typically moved such a parameter by under 0.1, but by up to 0.4, and a frequency by up to 6%."]}}, "run_times": {"this_calculation": ["PBEsol single point, 8 runs (5 atoms): from 3 s (128 k-points) to 6 s (686 k-points) on 4 vCPUs (Intel Xeon), summing to 32 s.", "PBEsol single point, 4 runs (20 atoms, 196 k-points): 19 to 48 s each on 16 vCPUs (Intel Xeon), summing to 1.9 min.", "PBEsol relaxation (5 atoms, 256 k-points, 4 steps): 19 s on 4 vCPUs (Intel Xeon).", "The learned potential PET-OMAD, relaxation, and quasi-harmonic phonons in supercells (5-atom unit cell): 31 s on 4 vCPUs (AMD EPYC).", "The learned potential PET-MAD, relaxation, and quasi-harmonic phonons in supercells (5-atom unit cell): 52 s on 4 vCPUs (AMD EPYC).", "The learned potential PET-OMat, relaxation, and quasi-harmonic phonons in supercells (5-atom unit cell): 31 s on 4 vCPUs (AMD EPYC).", "Together these used 42 vCPU-minutes."]}}